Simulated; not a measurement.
{"step": "Rh(C2H4)* → Rh* + C2H4*", "face": "Rh(100)", "about": "Part of a network of reactions for the thermal atomic layer deposition of Rh on itself. The slab was cut from the crystal at rev-vdW-DF2's lattice (a = 3.811 Å), and is 7.6 Å thick, with its lowest 60% of atoms held. In rev-vdW-DF2 its surface energy is 14% above that of the lowest face that was tried, (111). In rev-vdW-DF2's tests of this slab with Cl, CO and an adatom, a finer k-mesh than the energies' moved an energy of adsorption by up to 0.01 eV (0.6%), a wider cell (where the site was the same) by 0.007 eV (0.4%), and more held layers by 0.02 eV (1.1%), where the percentages are of those energies' mean size.", "method": "Plane-wave PAW DFT in our DFT code. rev-vdW-DF2 made the structures and vibrations, from starts that learned potentials proposed, and r²SCAN+rVV10, optB88-vdW and RPBE are single points on those structures. optB88-vdW is close kin to rev-vdW-DF2, so their agreement shows little, and RPBE has no dispersion, so it binds large fragments too weakly. A star marks what is adsorbed. Each fragment is alone in its cell on a clean face, where a film that grows is crowded and rough. Energies are electronic, with no zero-point energy unless they say so. The slab is Rh80, with its lowest 48 atoms held, in a cell of 1.16 nm² by 25 Å, with a dipole correction. Its k-mesh is 2×2 shifted for structures and 3×3 for energies, which are extrapolated from a Gaussian smearing of 0.2 eV. Each energy had a search for lower electronic states. rev-vdW-DF2's also tested for a magnet, and the other methods have spin only where it found one. Wavenumbers are with the slab held still, so by the reduced mass the stretch of a bond to one of its atoms is too low, by up to about half where that atom is much the lighter. Reactants and products are each at their lowest found, and apart, from runs that aren't among those timed here. Atoms count as bonded within 1.22 times the sum of their covalent radii plus 0.1 Å, and hollows of different stacking aren't told apart.", "search": "The learned potential PET-MAD began 32 scans, and refined the lowest, which it also tried at 24 other places. Another learned potential climbed from 32 copies of the lowest tops. DFT tried 2 of the lowest paths, and a lower one may exist. Moves between sites and conformers are taken to be faster than the step. One calculator jumped between all these structures, which is the likely cause of any warning on its trajectory's energy.", "known_errors": ["Against 15 barriers of small molecules on Ru, Rh, Ir and NiAl, derived from measurements (three are those of functionals that match molecular beams, one of them RPBE), the mean absolute error was 0.41 eV (46% of the mean size) in rev-vdW-DF2, 0.50 (55%) in r²SCAN+rVV10, 0.35 (39%) in optB88-vdW and 0.16 (18%) in RPBE. On average rev-vdW-DF2 put the 7 from the gas 0.56 eV (77%) too low, the 5 splittings on the surface 0.29 eV (31%) too low and the 3 recombinations 0.28 eV (22%) too high. In rev-vdW-DF2, 29 differences between them of over 0.2 eV (0.87 on average) were 58% off, and 86% had the right sign. So rev-vdW-DF2 missed our pass mark (0.2 eV and 25%, with differences under 50% off and 85% right in sign). RPBE met it. Trends between faces are barely tested. No measured case had a halogen, a precursor or a large ligand, or was on Mo or a silicide.", "In all 26 whole reactions that were checked against tabulated enthalpies (of metal halides, carbonyls and RuO₄), all four methods put the way from the gaseous precursor to the film too far uphill, by a mean 1.6 to 1.9 eV a molecule (47% to 57% of the mean size). Their spread doesn't show this error, and how it's shared among the steps is unknown.", "A random 162 steps were searched again on PET-MAD alone, about three times as hard and from another seed. In rev-vdW-DF2 its top was over 0.1 eV lower (about 14% of a typical barrier) in 24, and that much higher in 11. Only 10 of the lower ones were converged saddles that lead to the products, and those were at most 0.5 eV lower.", "As a test of the program alone, VASP made r²SCAN+rVV10 single points on the same structures for 1099 steps of smaller fragments without spin. Its barriers differed from our DFT code's by a mean 0.004 eV (0.6% of their mean size), and by at most 0.03."], "outcome": "The top is a saddle that was converged on DFT's forces, with a negative curvature along its mode. DFT relaxations from its two sides gave the structures before and after it. Those could stop at 0.05 eV/Å, so either may be a shelf and no true minimum. The Rh–C distance is already 2.63 Å in the minimum before this saddle, which is past what counts as a bond. ", "top_above_the_reactants_eV": {"r²SCAN+rVV10": 0.32, "optB88-vdW": 0.38, "RPBE": 0.65}, "reaction_energy_eV": {"rev-vdW-DF2": 0.1, "r²SCAN+rVV10": 0.07, "optB88-vdW": 0.1, "RPBE": 0.33, "range": "0.26 eV, 173% of their mean size (0.03 eV without RPBE)", "signs": "agree"}, "rates": {"about": "By transition-state theory, at kT/h over the highest in free energy of the top and the two sides, with no tunnelling, diffusion or count of equivalent paths. Where two fragments meet, a constant is per site, and is to be multiplied by both coverages. The adsorbate's atoms vibrate harmonically on a rigid slab, with imaginary modes and those under 50 cm⁻¹ raised to that, which understates the entropy of what is loosely bound.", "°C": [200, 300, 400], "forward": {"rev-vdW-DF2_zero_point_change_to_the_top_eV": -0.05, "rev-vdW-DF2_prefactor_over_the_top_at_300_°C_per_s": "1.7e+12", "log10_rate_constant_per_s": {"rev-vdW-DF2": [8.7, 9.4, 9.8], "r²SCAN+rVV10": [9.3, 9.8, 10.2], "optB88-vdW": [8.6, 9.3, 9.7], "RPBE": [5.8, 6.9, 7.7], "range": [3.5, 2.9, 2.5], "range_without_RPBE": [0.7, 0.5, 0.5]}}, "backward": {"rev-vdW-DF2_zero_point_change_to_the_top_eV": -0.01, "rev-vdW-DF2_prefactor_over_the_top_at_300_°C_per_s": "3.7e+12", "log10_rate_constant_per_s": {"rev-vdW-DF2": [9.8, 10.3, 10.6], "r²SCAN+rVV10": [10.0, 10.5, 10.8], "optB88-vdW": [9.7, 10.2, 10.6], "RPBE": [9.3, 9.9, 10.3], "range": [0.7, 0.6, 0.5], "range_without_RPBE": [0.3, 0.3, 0.2]}}}, "in_rev-vdW-DF2": {"apart": {"Rh(C2H4)*": "Rh to 4 Rh", "Rh*": "Rh to 4 Rh", "C2H4*": "C to 1 Rh (×2)"}, "along_the_path": {"before": {"eV_against_the_top_on_the_structures_mesh": -0.15, "parting_Rh1–C5_Å": 2.63, "bonded": "Rh to 4 Rh; C to 1 Rh (×2)"}, "top": {"eV_against_the_top_on_the_structures_mesh": 0.0, "parting_Rh1–C5_Å": 3.19, "bonded": "Rh to 4 Rh; C to 1 Rh; C to 2 Rh"}, "after": {"eV_against_the_top_on_the_structures_mesh": -0.23, "parting_Rh1–C5_Å": 4.89, "bonded": "Rh to 4 Rh; C to 2 Rh (×2)"}}, "at_the_top": {"bonds_to_the_slab_Å": {"Rh1–Rh(s)": [2.5, 2.53, 2.53, 2.57], "C2–Rh(s)": [2.1], "C5–Rh(s)": [2.35, 2.44]}, "own_bonds_Å": {"C2–H3": 1.1, "C2–H4": 1.1, "C2–C5": 1.44, "C5–H6": 1.11, "C5–H7": 1.1}, "bader_charge_e": -0.14, "bader_charges_e": {"Rh1": -0.02, "C2": -0.1, "H3": 0.04, "H4": 0.04, "C5": -0.15, "H6": 0.02, "H7": 0.04}, "work_function_eV": {"clean": 5.37, "with_it": 4.8}, "d_band_centre_of_the_bonded_atoms_when_clean_eV": -1.69, "largest_move_of_a_slab_atom_Å": 0.14, "wavenumbers_cm-1": "94i 67 109 112 120 175 275 422 575 756 840 853 933 1113 1178 1350 1415 2823 2981 3022 3063", "structure_Å": "Rh1 0.00 0.00 1.69; C2 -1.45 4.16 2.18; H3 -2.32 4.75 2.50; H4 -0.49 4.56 2.53; C5 -1.59 2.73 2.08; H6 -0.72 2.16 2.44; H7 -2.57 2.32 2.33; Rh(s) -1.45 1.44 0.12; Rh(s) -1.43 -1.29 0.05; Rh(s) 1.32 1.41 0.05; Rh(s) 1.32 -1.33 0.04; Rh(s) -1.41 4.13 0.09"}}, "run_times": ["a search for a fragment's poses with the learned potential PET-MAD (87 atoms): 794 s on 16 vCPUs (Intel Xeon).", "a search for a step's saddles with the learned potential PET-MAD (87 atoms): 1,744 s on 16 vCPUs (AMD EPYC).", "rev-vdW-DF2 search for a saddle and its ends in our DFT code, with the learned potential PET-MAD choosing the steps, 3 runs (87 atoms): 345 to 3,253 s each on 16 vCPUs (AMD EPYC, Intel Xeon).", "rev-vdW-DF2 relaxation of a slab in our DFT code (80 atoms): 67 s on 16 vCPUs (Intel Xeon).", "rev-vdW-DF2 single point on a slab in our DFT code, with a search for lower electronic states, 3 runs (80 to 87 atoms): 36 to 958 s each on 16 vCPUs (AMD EPYC, Intel Xeon).", "r²SCAN+rVV10 single point on a slab in our DFT code, with a search for lower electronic states, 2 runs (80 to 87 atoms): 157 to 270 s each on 16 vCPUs (AMD EPYC).", "optB88-vdW single point on a slab in our DFT code, with a search for lower electronic states, 2 runs (80 to 87 atoms): 109 to 129 s each on 16 vCPUs (Intel Xeon).", "RPBE single point on a slab in our DFT code, with a search for lower electronic states, 2 runs (80 to 87 atoms): 71 to 153 s each on 16 vCPUs (AMD EPYC, Intel Xeon).", "searches for saddles and their ends with a learned potential, and not DFT (87 atoms): 16 s on one shared H100.", "rev-vdW-DF2 force constants of an adsorbate by finite differences in our DFT code, 2 runs (87 atoms): 539 to 741 s each on 16 vCPUs (AMD EPYC)."]}